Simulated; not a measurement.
{"formula": "RbLuSe2", "space_group": "R-3m", "property": "dielectric response", "method": {"name": "r²SCAN perturbation theory for the field, and r²SCAN+rVV10 finite displacements for the vibrations, at 0 K", "program": "dft", "known_error": "In our tests against measurements, in r²SCAN, electronic permittivities of main-group and closed-shell compounds were typically 4% too high (65 crystals), and static ones under 20 were 4% off (85, mostly measured at room temperature)."}, "notes": ["The indices and the reflectance, at normal incidence, hold well below the gap and above the vibrations, and the polarisability is by Clausius and Mossotti's relation. A single permittivity is a mean over directions, and the single index and the reflectance follow from the mean electronic permittivity. The principal indices are listed lowest first, and the birefringence is their spread.", "Tensors have x along a and y in the plane of a and b, and a Born tensor is that of the atom at its site's listed position, with a row for each direction of the field.", "The listed frequencies are harmonic, at Γ and transverse, with each degenerate set given once. Stability away from Γ wasn't calculated.", "The remaining notes are on the crystal's structure and ground state.", "The gap in r²SCAN+rVV10 is typically 20 to 30% too narrow, by our tests."], "structure": {"cell": {"a": 4.113, "c": 23.645}, "sites": [["Rb", "3a", 0, 0, 0], ["Lu", "3b", 0, 0, 0.5], ["Se", "6c", 0, 0, 0.2314]], "relaxed_in": "r²SCAN+rVV10", "starting_structure": "a measured one from the Crystallography Open Database"}, "values": {"static_permittivity": 10.9, "electronic_permittivity": 5.05, "ionic_permittivity": 5.81, "refractive_index": 2.25, "principal_refractive_indices": [2.071, 2.331, 2.331], "birefringence": 0.26, "reflectance_below_the_gap": 0.148, "electronic_polarisability_Å3_per_formula_unit": 15.8, "static_permittivity_tensor": [[12.7, 0, 0], [0, 12.7, 0], [0, 0, 7.27]], "electronic_permittivity_tensor": [[5.43, 0, 0], [0, 5.43, 0], [0, 0, 4.29]], "born_charges_e": [{"site": "Rb", "mean": 1.29, "tensor": [[1.0, 0, 0], [0, 1.0, 0], [0, 0, 1.87]]}, {"site": "Lu", "mean": 3.35, "tensor": [[4.17, 0, 0], [0, 4.17, 0], [0, 0, 1.72]]}, {"site": "Se", "mean": -2.32, "tensor": [[-2.59, 0, 0], [0, -2.59, 0], [0, 0, -1.8]]}], "infrared_active_frequencies_cm-1": [72, 116, 129, 178], "permittivity_that_each_adds": [0.0, 0.64, 4.82, 0.36], "other_optical_frequencies_cm-1": [133, 173], "highest_polar_longitudinal_frequency_cm-1": 204}, "ground_state": {"method": "r²SCAN+rVV10", "program": "dft", "energy_above_hull_meV_per_atom": 0, "magnetic_order": "none"}, "notes_on_the_results": {"notes": ["Of the 5.81 that the ions add to the mean permittivity, 4.82 comes from the vibration at 129 cm⁻¹ (kinetic energy 60% Se and 35% Lu) and 0.64 from that at 116 cm⁻¹ (79% Rb and 13% Se). The polar vibrations' mean frequency, weighted by what each adds and taken over inverse squares, is 129 cm⁻¹.", "The lowest optical vibration's kinetic energy is 75% Rb and 23% Lu, and the highest one's 50% Lu and 50% Se.", "The structure's symmetry forbids piezoelectricity."]}, "run_times": {"this_property": ["r²SCAN+rVV10 finite-difference Γ-point phonons with their ground state (4 atoms, 100 k-points): 30 s on 4 vCPUs (AMD EPYC).", "r²SCAN DFPT permittivity and Born charges with their ground state (4 atoms, 100 k-points, further k-points of its own for the field's response): 40 s on 4 vCPUs (AMD EPYC).", "Together these used 4.7 vCPU-minutes."]}}